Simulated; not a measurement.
{"series": "A free film of zinc blende (F-43m) GaN with (110) faces, 10 layers of cations thick, in a 2×2 cell, at its crystal's own lattice, with both faces ended alike", "what_changes": "the ending", "about": "These values are gathered from the members' own records, and the series may have further members that aren't given here. A pair of members is compared in the methods that have both. The methods disagree on it if two put it in opposite orders, each by more than any stated margin, and it's otherwise too close to tell if one is within that margin. Signs are counted likewise. A percentage is null where the mean size is within the margin. Agreement between methods doesn't show that they're right.", "quantities": [{"quantity": "the mean surface energy of its two faces, against free H2O at 0 K, in J/m²", "methods_and_checks": ["Single points, in VASP unless another code is named, on r²SCAN+rVV10 structures that the learned potential PET-MAD searched, at 0 K with static nuclei. One-shot HSE06 is HSE06's energy and levels on r²SCAN+rVV10's orbitals, without self-consistency. r²SCAN+rVV10's adsorption energies of water, with no vibrations, against 10 heats measured on oxides' powders: 39% off on average (our mark is 25%), and 10 are too large in size; the changes between them are 59% off (mark 50%), and 26 of 33 go the right way. This missed our marks. r²SCAN+rVV10's adsorption energies of water and ammonia, with no vibrations, against 6 from thermal desorption off single faces of TiO2 and MgO: 24% off on average (our mark is 25%), and 5 are too large in size; the changes between them are 40% off (mark 50%), and 6 of 6 go the right way. This met our marks. r²SCAN+rVV10's surface energies with water, against 7 measured on powders: 62% off on average (our mark is 25%), and 0 are too large in size; the changes between them are 92% off (mark 50%), and 13 of 17 go the right way. This missed our marks. A search with twice the effort, from another seed, found a lower form, by over 0.02 J/m², in 3 of 34 films with an ending or moved ions that keep their phase. The largest gain was 0.09 J/m², or 8% of their mean surface energy. The records give the forms so found, but a film with no such start may have missed as much."], "members": [{"member": "3 × (H2O taken up) on each face", "r²SCAN+rVV10": 0.086, "r²SCAN": -0.039, "PBEsol": 0.001, "LDA": -0.113, "one-shot HSE06": 0.034}, {"member": "6 × (H2O taken up) on each face", "note": "Some of its molecules are on no cation, and its levels depend on how those are turned, so they aren't compared.", "r²SCAN+rVV10": -1.072, "r²SCAN": -1.095, "PBEsol": -1.005, "LDA": -1.391, "one-shot HSE06": -0.891}], "agreement": {"margin": 0.02, "all methods": {"on_each_member's_sign": {"agree": 1, "disagree": 1}, "on_each_pair's_order": {"agree": 1, "disagree": 0}}, "r²SCAN against r²SCAN+rVV10": {"on_each_member's_sign": {"agree": 1, "disagree": 1}, "on_each_pair's_order": {"agree": 1, "disagree": 0}, "mean_difference": -0.074, "mean_absolute_difference_as_percent_of_the_mean_size": 12.8, "mean_absolute_difference_in_changes_between_members_as_percent_of_their_mean_size": 8.8}, "PBEsol against r²SCAN+rVV10": {"on_each_member's_sign": {"agree": 1, "disagree": 0, "too_close_to_tell": 1}, "on_each_pair's_order": {"agree": 1, "disagree": 0}, "mean_difference": -0.009, "mean_absolute_difference_as_percent_of_the_mean_size": 13.1, "mean_absolute_difference_in_changes_between_members_as_percent_of_their_mean_size": 13.1}, "LDA against r²SCAN+rVV10": {"on_each_member's_sign": {"agree": 1, "disagree": 1}, "on_each_pair's_order": {"agree": 1, "disagree": 0}, "mean_difference": -0.259, "mean_absolute_difference_as_percent_of_the_mean_size": 44.7, "mean_absolute_difference_in_changes_between_members_as_percent_of_their_mean_size": 10.4}, "one-shot HSE06 against r²SCAN+rVV10": {"on_each_member's_sign": {"agree": 2, "disagree": 0}, "on_each_pair's_order": {"agree": 1, "disagree": 0}, "mean_difference": 0.0645, "mean_absolute_difference_as_percent_of_the_mean_size": 20.1, "mean_absolute_difference_in_changes_between_members_as_percent_of_their_mean_size": 20.1}}}, {"quantity": "the film's energy over the compound's usual crystal, against free H2O at 0 K, in meV per cation", "methods_and_checks": ["Single points, in VASP unless another code is named, on r²SCAN+rVV10 structures that the learned potential PET-MAD searched, at 0 K with static nuclei. One-shot HSE06 is HSE06's energy and levels on r²SCAN+rVV10's orbitals, without self-consistency. r²SCAN+rVV10's adsorption energies of water, with no vibrations, against 10 heats measured on oxides' powders: 39% off on average (our mark is 25%), and 10 are too large in size; the changes between them are 59% off (mark 50%), and 26 of 33 go the right way. This missed our marks. r²SCAN+rVV10's adsorption energies of water and ammonia, with no vibrations, against 6 from thermal desorption off single faces of TiO2 and MgO: 24% off on average (our mark is 25%), and 5 are too large in size; the changes between them are 40% off (mark 50%), and 6 of 6 go the right way. This met our marks. r²SCAN+rVV10's surface energies with water, against 7 measured on powders: 62% off on average (our mark is 25%), and 0 are too large in size; the changes between them are 92% off (mark 50%), and 13 of 17 go the right way. This missed our marks. A search with twice the effort, from another seed, found a lower form, by over 0.02 J/m², in 3 of 34 films with an ending or moved ions that keep their phase. The largest gain was 0.09 J/m², or 8% of their mean surface energy. The records give the forms so found, but a film with no such start may have missed as much."], "members": [{"member": "3 × (H2O taken up) on each face", "r²SCAN+rVV10": 29.0, "r²SCAN": 6.9, "PBEsol": 12.0, "LDA": -8.7, "one-shot HSE06": 24.0}, {"member": "6 × (H2O taken up) on each face", "note": "Some of its molecules are on no cation, and its levels depend on how those are turned, so they aren't compared.", "r²SCAN+rVV10": -178.1, "r²SCAN": -182.0, "PBEsol": -167.9, "LDA": -237.4, "one-shot HSE06": -141.4}], "agreement": {"margin": 3.0, "all methods": {"on_each_member's_sign": {"agree": 1, "disagree": 1}, "on_each_pair's_order": {"agree": 1, "disagree": 0}}, "r²SCAN against r²SCAN+rVV10": {"on_each_member's_sign": {"agree": 2, "disagree": 0}, "on_each_pair's_order": {"agree": 1, "disagree": 0}, "mean_difference": -13.0, "mean_absolute_difference_as_percent_of_the_mean_size": 12.6, "mean_absolute_difference_in_changes_between_members_as_percent_of_their_mean_size": 8.8}, "PBEsol against r²SCAN+rVV10": {"on_each_member's_sign": {"agree": 2, "disagree": 0}, "on_each_pair's_order": {"agree": 1, "disagree": 0}, "mean_difference": -3.4, "mean_absolute_difference_as_percent_of_the_mean_size": 13.1, "mean_absolute_difference_in_changes_between_members_as_percent_of_their_mean_size": 13.1}, "LDA against r²SCAN+rVV10": {"on_each_member's_sign": {"agree": 1, "disagree": 1}, "on_each_pair's_order": {"agree": 1, "disagree": 0}, "mean_difference": -48.5, "mean_absolute_difference_as_percent_of_the_mean_size": 46.8, "mean_absolute_difference_in_changes_between_members_as_percent_of_their_mean_size": 10.4}, "one-shot HSE06 against r²SCAN+rVV10": {"on_each_member's_sign": {"agree": 2, "disagree": 0}, "on_each_pair's_order": {"agree": 1, "disagree": 0}, "mean_difference": 15.8, "mean_absolute_difference_as_percent_of_the_mean_size": 20.1, "mean_absolute_difference_in_changes_between_members_as_percent_of_their_mean_size": 20.1}}}, {"quantity": "the film's gap, in eV", "methods_and_checks": ["Single points, in VASP unless another code is named, on r²SCAN+rVV10 structures that the learned potential PET-MAD searched, at 0 K with static nuclei. One-shot HSE06 is HSE06's energy and levels on r²SCAN+rVV10's orbitals, without self-consistency. The crystals' ionisation energies in HSE06, one-shot or self-consistent, against 9 from photoemission on oxides and GaN: 7% off on average (our mark is 10%), and 3 are too large in size; the changes between them are 71% off (mark 50%), and 24 of 27 go the right way. This missed our marks. A search with twice the effort, from another seed, found a lower form, by over 0.02 J/m², in 3 of 34 films with an ending or moved ions that keep their phase. The largest gain was 0.09 J/m², or 8% of their mean surface energy. The records give the forms so found, but a film with no such start may have missed as much. With hydrogen on the faces, the levels depend on which of several nearly tied arrangements is lowest. In 33 of our first 94 watered films with several forms, those within 0.1 eV of each other differed by over 0.5 eV in the vacuum's step, and by up to 1.9 eV, or 30% of an ionisation energy. One-shot gaps are wider than self-consistent ones by 10% in TiO2, 32% in CeO2, and within 5% of them in our other compounds that had both."], "members": [{"member": "3 × (H2O taken up) on each face", "r²SCAN+rVV10": 2.13, "one-shot HSE06": 3.09}, {"member": "6 × (H2O taken up) on each face", "note": "Some of its molecules are on no cation, and its levels depend on how those are turned, so they aren't compared."}, {"member": "3 × (HF taken up) on each face", "r²SCAN+rVV10": 1.96, "one-shot HSE06": 2.91}], "agreement": {"margin": 0.05, "one-shot HSE06 against r²SCAN+rVV10": {"on_each_member's_sign": {"agree": 2, "disagree": 0}, "on_each_pair's_order": {"agree": 1, "disagree": 0}, "mean_difference": 0.955, "mean_absolute_difference_as_percent_of_the_mean_size": 46.7, "mean_absolute_difference_in_changes_between_members_as_percent_of_their_mean_size": 5.9}}}, {"quantity": "the crystal's ionisation energy through the film's faces, as their mean, in eV", "methods_and_checks": ["Single points, in VASP unless another code is named, on r²SCAN+rVV10 structures that the learned potential PET-MAD searched, at 0 K with static nuclei. One-shot HSE06 is HSE06's energy and levels on r²SCAN+rVV10's orbitals, without self-consistency. The crystals' ionisation energies in HSE06, one-shot or self-consistent, against 9 from photoemission on oxides and GaN: 7% off on average (our mark is 10%), and 3 are too large in size; the changes between them are 71% off (mark 50%), and 24 of 27 go the right way. This missed our marks. A search with twice the effort, from another seed, found a lower form, by over 0.02 J/m², in 3 of 34 films with an ending or moved ions that keep their phase. The largest gain was 0.09 J/m², or 8% of their mean surface energy. The records give the forms so found, but a film with no such start may have missed as much. With hydrogen on the faces, the levels depend on which of several nearly tied arrangements is lowest. In 33 of our first 94 watered films with several forms, those within 0.1 eV of each other differed by over 0.5 eV in the vacuum's step, and by up to 1.9 eV, or 30% of an ionisation energy. One-shot gaps are wider than self-consistent ones by 10% in TiO2, 32% in CeO2, and within 5% of them in our other compounds that had both."], "members": [{"member": "3 × (H2O taken up) on each face", "r²SCAN+rVV10": 5.9, "one-shot HSE06": 6.44}, {"member": "6 × (H2O taken up) on each face", "note": "Some of its molecules are on no cation, and its levels depend on how those are turned, so they aren't compared."}, {"member": "3 × (HF taken up) on each face", "r²SCAN+rVV10": 7.45, "one-shot HSE06": 7.99}], "agreement": {"margin": 0.05, "one-shot HSE06 against r²SCAN+rVV10": {"on_each_member's_sign": {"agree": 2, "disagree": 0}, "on_each_pair's_order": {"agree": 1, "disagree": 0}, "mean_difference": 0.54, "mean_absolute_difference_as_percent_of_the_mean_size": 8.1, "mean_absolute_difference_in_changes_between_members_as_percent_of_their_mean_size": 0.0}}}, {"quantity": "the energy of the change from the bare film, against free H2O at 0 K, in eV for each (H2O taken up)", "methods_and_checks": ["Single points, in VASP unless another code is named, on r²SCAN+rVV10 structures that the learned potential PET-MAD searched, at 0 K with static nuclei. One-shot HSE06 is HSE06's energy and levels on r²SCAN+rVV10's orbitals, without self-consistency. r²SCAN+rVV10's adsorption energies of water, with no vibrations, against 10 heats measured on oxides' powders: 39% off on average (our mark is 25%), and 10 are too large in size; the changes between them are 59% off (mark 50%), and 26 of 33 go the right way. This missed our marks. r²SCAN+rVV10's adsorption energies of water and ammonia, with no vibrations, against 6 from thermal desorption off single faces of TiO2 and MgO: 24% off on average (our mark is 25%), and 5 are too large in size; the changes between them are 40% off (mark 50%), and 6 of 6 go the right way. This met our marks. r²SCAN+rVV10's surface energies with water, against 7 measured on powders: 62% off on average (our mark is 25%), and 0 are too large in size; the changes between them are 92% off (mark 50%), and 13 of 17 go the right way. This missed our marks. A search with twice the effort, from another seed, found a lower form, by over 0.02 J/m², in 3 of 34 films with an ending or moved ions that keep their phase. The largest gain was 0.09 J/m², or 8% of their mean surface energy. The records give the forms so found, but a film with no such start may have missed as much."], "members": [{"member": "3 × (H2O taken up) on each face", "r²SCAN+rVV10": -2.59, "r²SCAN": -2.465, "PBEsol": -2.309, "LDA": -2.665, "one-shot HSE06": -2.268}, {"member": "6 × (H2O taken up) on each face", "note": "Some of its molecules are on no cation, and its levels depend on how those are turned, so they aren't compared.", "r²SCAN+rVV10": -1.985, "r²SCAN": -1.862, "PBEsol": -1.754, "LDA": -2.094, "one-shot HSE06": -1.685}], "agreement": {"margin": 0.03, "all methods": {"on_each_member's_sign": {"agree": 2, "disagree": 0}, "on_each_pair's_order": {"agree": 1, "disagree": 0}}, "r²SCAN against r²SCAN+rVV10": {"on_each_member's_sign": {"agree": 2, "disagree": 0}, "on_each_pair's_order": {"agree": 1, "disagree": 0}, "mean_difference": 0.124, "mean_absolute_difference_as_percent_of_the_mean_size": 5.4, "mean_absolute_difference_in_changes_between_members_as_percent_of_their_mean_size": 0.3}, "PBEsol against r²SCAN+rVV10": {"on_each_member's_sign": {"agree": 2, "disagree": 0}, "on_each_pair's_order": {"agree": 1, "disagree": 0}, "mean_difference": 0.256, "mean_absolute_difference_as_percent_of_the_mean_size": 11.2, "mean_absolute_difference_in_changes_between_members_as_percent_of_their_mean_size": 8.3}, "LDA against r²SCAN+rVV10": {"on_each_member's_sign": {"agree": 2, "disagree": 0}, "on_each_pair's_order": {"agree": 1, "disagree": 0}, "mean_difference": -0.092, "mean_absolute_difference_as_percent_of_the_mean_size": 4.0, "mean_absolute_difference_in_changes_between_members_as_percent_of_their_mean_size": 5.6}, "one-shot HSE06 against r²SCAN+rVV10": {"on_each_member's_sign": {"agree": 2, "disagree": 0}, "on_each_pair's_order": {"agree": 1, "disagree": 0}, "mean_difference": 0.311, "mean_absolute_difference_as_percent_of_the_mean_size": 13.6, "mean_absolute_difference_in_changes_between_members_as_percent_of_their_mean_size": 3.6}}}, {"quantity": "the mean surface stress, in N/m", "methods_and_checks": ["Single points, in VASP unless another code is named, on r²SCAN+rVV10 structures that the learned potential PET-MAD searched, at 0 K with static nuclei. One-shot HSE06 is HSE06's energy and levels on r²SCAN+rVV10's orbitals, without self-consistency. It hasn't been checked against measurements. A search with twice the effort, from another seed, found a lower form, by over 0.02 J/m², in 3 of 34 films with an ending or moved ions that keep their phase. The largest gain was 0.09 J/m², or 8% of their mean surface energy. The records give the forms so found, but a film with no such start may have missed as much."], "members": [{"member": "3 × (H2O taken up) on each face", "r²SCAN+rVV10": 1.2}, {"member": "6 × (H2O taken up) on each face", "note": "Some of its molecules are on no cation, and its levels depend on how those are turned, so they aren't compared.", "r²SCAN+rVV10": -0.09}, {"member": "3 × (HF taken up) on each face", "r²SCAN+rVV10": -0.57}]}]}